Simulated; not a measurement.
{"formula": "LaYO2", "space_group": "R-3m", "property": "Seebeck coefficient against doping and temperature", "of": {"carriers": "electrons"}, "method": {"name": "Boltzmann equation at a constant relaxation time, on r²SCAN's bands with spin–orbit coupling", "program": "The DFT code and BoltzTraP2 26.3.1", "known_error": "In our tests on six undoped semimetals at 300 K, it had the wrong sign in four, and missed the measured coefficients by 9 to 177 μV/K. Our only test on a doped crystal whose bands overlap by over 0.1 eV in r²SCAN was Cu₃SbSe₄, which is really a semiconductor, and there it missed measured coefficients by up to 340 μV/K."}, "notes": ["BoltzTraP2 interpolated the bands from 731 k-points that symmetry leaves distinct, and misses further points near the edges by about 1 meV.", "Each mass is that of one parabolic band with as many electrons and the same conductivity or Seebeck coefficient. Those are of the electrons alone, and count the undoped crystal's own among them.", "The values without an axis are for grains of all orientations side by side.", "While one sign of carrier conducts, the coefficient depends on how the relaxation time changes with energy, and not on its length. The second set of values has scattering in proportion to the density of states, which in doped crystals missed measurements by more, nearly always falling short, and sometimes had the wrong sign. Among undoped semimetals it had the measured sign in CoSi, NbP, NbAs and TaAs, but on r²SCAN's bands not in Fe₂VAl.", "Doping only moves the Fermi level in the static crystal's bands, which is crude at 10²¹ per cm³. Phonon drag and polarons are left out, and whether the crystal can be so doped or so heated isn't calculated."], "caution": "Some of these results are doubtful; see the notes after them.", "structure": {"cell": {"a": 3.857, "c": 19.501}, "sites": [["La", "3a", 0, 0, 0], ["Y", "3b", 0, 0, 0.5], ["O", "6c", 0, 0, 0.3886]], "relaxed_in": "r²SCAN", "starting_structure": "a calculated one from the Alexandria database"}, "values": {"net_doping_per_cm3": [1e+18, 1e+19, 1e+20, 1e+21], "seebeck_coefficient_microvolt_per_K": {"300 K": [-13, -14, -23, -45], "600 K": [-18, -19, -28, -66], "900 K": [-16, -16, -23, -62]}, "seebeck_coefficient_with_scattering_by_density_of_states_microvolt_per_K": {"300 K": [-17, -17, -20, 4], "600 K": [7, 7, 3, -1], "900 K": [30, 30, 27, 11]}, "seebeck_coefficient_by_axis_microvolt_per_K": {"a": {"300 K": [-13, -14, -23, -44], "600 K": [-15, -16, -26, -65], "900 K": [-12, -13, -19, -61]}, "c": {"300 K": [-19, -20, -25, -48], "600 K": [-46, -47, -52, -71], "900 K": [-61, -61, -65, -80]}}, "conductivity_over_relaxation_time_1e18_per_ohm_m_s": {"300 K": [35, 35, 37, 70], "600 K": [45, 45, 46, 68], "900 K": [56, 56, 57, 70]}, "conductivity_over_relaxation_time_by_axis_1e18_per_ohm_m_s": {"a": {"300 K": [48, 48, 50, 95], "600 K": [62, 62, 63, 92], "900 K": [78, 78, 78, 95]}, "c": {"300 K": [9.7, 9.7, 10, 20], "600 K": [11, 11, 12, 19], "900 K": [13, 13, 14, 19]}}, "undoped_seebeck_coefficient_microvolt_per_K": {"300 K": -13, "600 K": -18, "900 K": -16}, "undoped_seebeck_coefficient_with_scattering_by_density_of_states_microvolt_per_K": {"300 K": -17, "600 K": 7, "900 K": 30}, "undoped_seebeck_coefficient_by_axis_microvolt_per_K": {"a": {"300 K": -13, "600 K": -15, "900 K": -12}, "c": {"300 K": -19, "600 K": -46, "900 K": -61}}, "undoped_conductivity_over_relaxation_time_1e18_per_ohm_m_s": {"300 K": 35, "600 K": 45, "900 K": 56}, "undoped_conductivity_over_relaxation_time_by_axis_1e18_per_ohm_m_s": {"a": {"300 K": 48, "600 K": 62, "900 K": 78}, "c": {"300 K": 9.7, "600 K": 11, "900 K": 13}}, "undoped_carriers_of_each_sign_per_cm3": {"300 K": 1.7e+20, "600 K": 3e+20, "900 K": 4.7e+20}, "fermi_level_above_the_conduction_band_bottom_eV": {"300 K": [0.09, 0.09, 0.11, 0.22], "600 K": [0.09, 0.09, 0.1, 0.2], "900 K": [0.08, 0.08, 0.09, 0.18]}, "conductivity_mass_in_electron_masses": {"300 K": [0.22, 0.22, 0.24, 0.41], "600 K": [0.32, 0.32, 0.34, 0.47], "900 K": [0.45, 0.45, 0.46, 0.56]}, "seebeck_mass_in_electron_masses": {"300 K": [1.1, 1.1, 1.1, 1.6], "600 K": [1.3, 1.3, 1.4, 1.6], "900 K": [1.5, 1.5, 1.5, 1.6]}, "highest_power_factor_over_relaxation_time_1e10_W_per_m_K2_s": {"300 K": 14, "600 K": 29, "900 K": 27}, "doping_at_that_power_factor_per_cm3": {"300 K": 1e+21, "600 K": 1e+21, "900 K": 1e+21}, "seebeck_coefficient_at_that_power_factor_microvolt_per_K": {"300 K": -45, "600 K": -66, "900 K": -62}, "overlap_of_these_bands_eV": 0.17}, "ground_state": {"method": "r²SCAN", "program": "dft", "energy_above_hull_meV_per_atom": 120, "magnetic_order": "none"}, "notes_on_the_results": {"notes": ["The undoped crystal's own electrons and holes change the coefficient by 10 μV/K or more up to 10²⁰ per cm³ at 300 K, up to 10²¹ at 600 K and up to 10²¹ at 900 K, and the second set's often at heavier doping and lower temperature too. Those values hang on the overlap, and on giving electrons and holes the same relaxation time. r²SCAN can close a real gap. HSE06 gives these bands no gap.", "The bands have an overlap of 0.17 eV, against an overlap of 0.19 eV without spin–orbit coupling. A narrow gap or an overlap can change much with the method, and these results with it. r²SCAN puts empty f bands too low and filled ones too high, so these results would be unreliable if the narrow f bands of La lay near a band edge, which this calculation doesn't tell.", "Within 0.3 eV of their bottom, the conduction bands have minima at a point near k = (0.25, 0.25, 1.5) (6 valleys). Here k is in the reciprocal axes of the conventional cell. Valleys with a barrier of under 15 meV between them count as one.", "If the real crystal has a gap, even HSE06 may leave it too narrow or closed, since the structure was relaxed without one, which can move the bonds that set it.", "The undoped values hang on the overlap, and the coefficient above all on the assumption that electrons and holes have the same relaxation time. At 600 and 900 K the two sets disagree even in its sign, so the bands alone don't settle it.", "The highest power factor is sought among the dopings of 10¹⁷ to 10²¹ per cm³ that give the coefficient the carriers' own sign, and leave the Fermi level within 0.5 eV of the overlap. At 300, 600 and 900 K it is still rising at one of those limits. At 300, 600 and 900 K its coefficient is under 100 μV/K in size, so the carriers' own conduction of heat would leave a poor thermoelectric.", "The remaining notes are on the crystal's structure and ground state.", "The ground state's bands, in r²SCAN, touch or overlap only slightly, and that functional can close a real gap."]}, "run_times": {"this_property": ["r²SCAN+SOC single point with band energies, 4 runs (4 atoms, 784 k-points): from 9 s (bands at 58 k-points) to 25 s (bands at 172 k-points) on 16 vCPUs (AMD EPYC), summing to 64 s.", "BoltzTraP2, band interpolation and Boltzmann transport (4 atoms, 2 bands, 731 irreducible k-points): 40 s on 4 vCPUs (AMD EPYC).", "BoltzTraP2, band interpolation and search for valleys (4 atoms, 2 bands, 731 irreducible k-points): 38 s on 4 vCPUs (AMD EPYC).", "Together these used 22 vCPU-minutes."]}}